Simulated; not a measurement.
{"formula": "Y6As3PS2", "space_group": "C2/m", "property": "plasma frequency and Fermi velocity", "method": {"name": "r²SCAN", "program": "The DFT code and BoltzTraP2 26.3.1", "known_error": "In our tests on 28 metals, its plasma frequencies missed the measured ones by 13% in the median and were mostly too high, most of all in the magnets Fe and FeSn, at 1.7 and 2.6 times the measured."}, "notes": ["BoltzTraP2 interpolated the bands from 614 irreducible k-points. The sums over the Fermi surface are at 300 K, without spin–orbit coupling. The plasma frequency is Drude's, unscreened. All electrons are taken to have one mean free path λ, which isn't calculated. Correlations that make electrons heavier are left out."], "structure": {"cell": {"a": 17.578, "b": 4.036, "c": 8.066, "beta": 103.11}, "sites": [["Y", "4i", 0.1642, 0, 0.5809], ["Y", "4i", 0.1656, 0, 0.0838], ["Y", "4i", 0.5003, 0, 0.2556], ["As", "2a", 0, 0, 0], ["As", "4i", 0.3319, 0, 0.6677], ["P", "2c", 0, 0, 0.5], ["S", "4i", 0.3323, 0, 0.1645]], "relaxed_in": "r²SCAN", "starting_structure": "a calculated one from the Alexandria database"}, "values": {"plasma_frequency_eV": 4.25, "rms_fermi_velocity_1e5_m_per_s": 8.09, "resistivity_times_mean_free_path_1e-16_ohm_m2": 22.6, "lowest_plasma_frequency_eV": 4.23, "highest_plasma_frequency_eV": 4.28, "resistivity_times_mean_free_path_along_best_axis_1e-16_ohm_m2": 21.6, "resistivity_times_mean_free_path_along_worst_axis_1e-16_ohm_m2": 23.6}, "ground_state": {"method": "r²SCAN", "program": "dft", "energy_above_hull_meV_per_atom": 10, "magnetic_order": "none"}, "notes_on_the_results": {"notes": ["The plasma frequency is 4.28 eV along b, 4.24 normal to the bc plane and 4.23 along c, with a root mean square of 4.25. On their own k-mesh, these sums have 0.25 states per eV and atom at the Fermi level.", "The resistivity times λ is 21.6 × 10⁻¹⁶ Ω m² along b, 22.8 at 7° from the normal to the ab plane and 23.6 at 7° from a, with a harmonic mean of 22.6."]}, "run_times": {"this_property": ["r²SCAN single point with band energies, 5 runs (12 atoms, 160 k-points): from 12 s (bands at 205 k-points) to 28 s (bands at 614 k-points) on 16 vCPUs (AMD EPYC), summing to 94 s.", "BoltzTraP2, band interpolation and Boltzmann transport, 3 runs (12 atoms, 4 bands): from 4 s (82 irreducible k-points) to 6 s (205 irreducible k-points) on 4 vCPUs (AMD EPYC), summing to 15 s.", "Together these used 26 vCPU-minutes."]}}